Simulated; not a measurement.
{"formula": "Ta2Se9", "space_group": "P-1", "property": "band gap under pressure", "method": {"name": "r²SCAN+rVV10, from cells of slightly less and more volume with the shape and atoms relaxed, at 0 K", "program": "dft", "known_error": "In our tests of r²SCAN on nine mostly stiff crystals without moments, the gap's dE/d ln V was on average 1.0 eV from the measured one and its dE/dP 7 meV per GPa, though a soft crystal's error per GPa can be many times that."}, "notes": ["Its molecules, chains or layers are only weakly bound to one another, so the modulus, and any slope per GPa, is rough.", "The slopes leave out spin–orbit coupling, which can change them."], "caution": "The crystal's structure or ground state is in some doubt; see the notes after the results.", "values": {"gap_slope_with_pressure_meV_per_GPa": -113, "gap_slope_with_log_volume_eV": 2.09, "least_direct_gap_slope_with_log_volume_eV": 2.03, "hydrostatic_bulk_modulus_GPa": 18.4}, "structure": {"cell": {"a": 8.201, "b": 8.339, "c": 8.455, "alpha": 99.09, "beta": 94.89, "gamma": 92.14}, "sites": [["Ta", "2i", 0.0839, 0.1375, 0.1022], ["Ta", "2i", 0.4106, 0.4025, 0.3627], ["Se", "2i", 0.0527, 0.5947, 0.7784], ["Se", "2i", 0.0776, 0.84, 0.1738], ["Se", "2i", 0.1114, 0.2864, 0.4148], ["Se", "2i", 0.1658, 0.026, 0.8096], ["Se", "2i", 0.2297, 0.4266, 0.0888], ["Se", "2i", 0.3104, 0.6821, 0.5066], ["Se", "2i", 0.4028, 0.0957, 0.1912], ["Se", "2i", 0.4652, 0.3034, 0.6441], ["Se", "2i", 0.474, 0.6874, 0.9172]], "relaxed_in": "r²SCAN+rVV10", "starting_structure": "a guess, made by putting other elements into another crystal's structure, and relaxing or resizing it with learned potentials"}, "ground_state": {"method": "r²SCAN+rVV10", "program": "dft", "energy_above_hull_meV_per_atom": 31, "band_gap_eV": 0.68, "band_gap_with_spin_orbit_eV": 0.68, "magnetic_order": "none"}, "notes_on_the_results": {"notes": ["With 2% less and more volume (steps of 0.02 in ln V), and the shape and atoms relaxed, the pressure changes by +0.40 and −0.33 GPa, which is a bulk modulus of 18.4 GPa. Each 1% of volume changes a by 0.33%, b by 0.38% and c by 0.37%, and the angles too.", "The r²SCAN+rVV10 gap changes by −43 meV when squeezed and by +41 meV when stretched, so dE/d ln V is 2.09 eV and dE/dP is −113.3 meV per GPa.", "The least direct gap changes by −42 meV when squeezed and by +39 meV when stretched, so its dE/d ln V is 2.03 eV and its dE/dP is −110.1 meV per GPa.", "The remaining notes are on the crystal's structure and ground state.", "At its size, the gap in r²SCAN+rVV10 is typically 20 to 40% too narrow, by our tests, and can be under half the real one."]}, "run_times": {"this_property": ["r²SCAN+rVV10 relaxation in a fixed cell, 11 runs (22 atoms, 80 k-points): from 52 s (3 steps) to 2.7 min (7 steps) on 16 vCPUs (AMD EPYC), summing to 19 min.", "r²SCAN+rVV10 single point with band energies, 3 runs (22 atoms, 48 k-points, bands at 59 k-points): 38 to 43 s each on 16 vCPUs (AMD EPYC), summing to 2.0 min.", "Together these used 5.6 vCPU-hours."]}}